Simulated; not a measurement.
{"formula": "KNaSnS3", "space_group": "Cmcm", "property": "orbital make-up of the electronic states", "method": {"name": "r²SCAN+rVV10, with Löwdin's projections of the states", "program": "our DFT code", "known_error": "In our tests on 61 crystals, our DFT code and VASP agreed within 0.05 eV on a centre and 1 point on a share nine times in ten, but another choice of orbitals often changes a share by 10 to 60% of itself, and typically moves a centre by 0.1 eV, or by 0.3 for an early metal's d and 0.7 for a metal's p."}, "notes": ["Our DFT code projects the states on free atoms' orbitals, made orthogonal by Löwdin's method, and our own script averages over energy, so counts and shares are approximate.", "A shell's centre is the mean energy of the middle 80% of its filled states, over all its element's atoms, and its marks are the means around their 10% and 90% points. Its count includes its share of the bonds, so a formally empty shell has one too.", "Energies are from the valence-band top, and states are counted down to −17 eV. A shell may have gaps between its marks, so its centre is a mean and needn't be a level. Weight in a distant band can pull a mark far out, and the centre too.", "The shares of the highest filled and the lowest empty state are means over any states that are degenerate with them. Those within 0.3 eV can differ, since a flatter band nearby can outweigh that state.", "The rest of the states lies in shells that aren't named, such as most elements' outer s, or in no orbital, as between the atoms. Most metals' empty p shells aren't projected on, so their neighbours' counts and shares take in part of that weight.", "These states are calculated without spin–orbit coupling, which would split Sn 5p.", "The remaining notes are on the crystal's structure and ground state.", "The gap in r²SCAN+rVV10 is typically 20 to 30% too narrow, by our tests."], "values": {"filled_shells": {"K 3p": {"electrons_per_atom": 6.0, "centre_eV": -13.25, "lower_mark_eV": -13.5, "upper_mark_eV": -13.0}, "Sn 5s": {"electrons_per_atom": 1.2, "centre_eV": -8.25, "lower_mark_eV": -13.4, "upper_mark_eV": -5.9}, "Sn 5p": {"electrons_per_atom": 2.1, "centre_eV": null, "lower_mark_eV": null, "upper_mark_eV": -2.4}, "S 3p": {"electrons_per_atom": 4.9, "centre_eV": -1.81, "lower_mark_eV": -4.3, "upper_mark_eV": -0.5}}, "shares_within_0.3_eV_of_the_valence_band_top_percent": {"S 3p": 98, "the rest": 2}, "shares_within_0.3_eV_of_the_conduction_band_bottom_percent": {"S 3p": 33, "Sn 5s": 24, "Sn 5p": 17, "the rest": 25}, "shares_of_the_highest_filled_state_percent": {"S 3p": 98, "the rest": 2}, "shares_of_the_lowest_empty_state_percent": {"S 3p": 29, "Sn 5s": 24, "Sn 5p": 15, "the rest": 32}}, "structure": {"cell": {"a": 3.962, "b": 14.507, "c": 11.17}, "sites": [["K", "4c", 0, 0.2591, 0.25], ["Na", "4a", 0, 0, 0], ["Sn", "4c", 0, 0.5448, 0.25], ["S", "4c", 0, 0.9365, 0.25], ["S", "8f", 0, 0.3683, 0.575]], "relaxed_in": "r²SCAN+rVV10", "starting_structure": "a calculated one from the Alexandria database"}, "ground_state": {"method": "r²SCAN+rVV10", "program": "our DFT code", "energy_above_hull_meV_per_atom": 69, "magnetic_order": "none"}, "notes_on_the_results": {"notes": ["Part of Sn 5p lies far down, among the s bands, which pull its lower mark down to −12.3 eV, and can pull its centre too, which comes out at −5.50 eV, so neither is given as a value.", "The highest energy at which K 3p holds most of the states is −12.99 eV, with no empty range between that and the next filled states."]}, "run_times": {"this_property": ["Our DFT code, r²SCAN+rVV10 single point with density of states (12 atoms, 147 k-points, 1,125-point k-mesh for the density of states): 45 s on 16 vCPUs (Intel Xeon)."]}}